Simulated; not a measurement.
{"material": "amorphous Si₉₂B₈ oxynitride with 61% N", "family": "silicate glasses and oxynitrides", "design": {"base": "Si", "second": "B", "second_percent": 8, "third": null, "third_percent": 0, "fourth": null, "fourth_percent": 0, "nitrogen": 61}, "nominal_atomic_percent": {"B": 3.2, "N": 36.62, "O": 23.41, "Si": 36.77}, "method": "One cell of this glass, which learned potentials quenched from the melt and DFT then relaxed. One cell's values scatter about the glass's. Springs kept the hot anions from pairing. So fast a quench leaves more disorder than a real glass has, and the composition may really crystallise or unmix. VASP then calculated the cells in r²SCAN+rVV10 at one k-point, without spin. A cell counts as relaxed if no force is over 0.15 eV/Å. A learned potential proposes how the ions follow a strain or a field, and directions in which it slides are pinned. That can leave one cell's modulus a fifth too high. The moduli are Voigt's averages, an upper bound. Neighbours are counted within 1.32 times the cation's usual distance to its three nearest anions, and their means are over the cations. The mean bond length averages each kind of bond's median. The formation energy is from the elements' crystals and molecules, whose runs had their own cutoff and k-meshes, with no correction. The electrons' responses are plain r²SCAN's. The spectrum is of independent electrons on a finer mesh, with the empty bands raised by HSE06's shift. Tauc's line is fitted where α is 30,000 to 200,000 per cm, and no gap is given where it ends well below the cells' lowest transitions. The index is at 633 nm, from ε∞ in a finite field, with that spectrum's dispersion.", "check_against_measurements": {"summary": "Against measurements on dense films and bulk glasses of oxides and oxynitrides, this method's mean error, and its root-mean-square error in a change, were: density 1% low and 5% (45 cases); Young's modulus 18% low and 21% (29 cases); index 1% high and 3% (34 cases); dielectric constant κ 3% low and 37% (76 cases); Tauc gap 13% low and 23% (31 cases, and 1 with no value). Over amorphous materials of all sorts, they were 1% high and 2% for 50 bond lengths, and 1% high and 13% for 53 coordination numbers. No formation energy or thermal conductivity was compared.", "properties": {"density": {"bar": "met", "least_change_taken_as_resolved": "12%"}, "Young's modulus": {"bar": "missed, with an error in a change of 21% (23% among films), against a bar of 11% and 64% for predicting no change", "least_change_taken_as_resolved": "26%"}, "refractive index": {"bar": "missed, with an error in a change of 4.1% among films, against a bar of 3.5% and 19% for predicting no change", "least_change_taken_as_resolved": "7%"}, "dielectric constant κ": {"bar": "missed, with an error in a change of 37% (45% among films), against a bar of 15% and 90% for predicting no change", "least_change_taken_as_resolved": "57%"}, "Tauc gap": {"bar": "missed, with an error in a change of 23%, against a bar of 9% and 39% for predicting no change", "least_change_taken_as_resolved": "26%"}, "mean bond length": {"bar": "missed, with an error in a change of 2.7% among films, against a bar of 2% and 22% for predicting no change", "least_change_taken_as_resolved": "4%"}, "mean coordination number": {"bar": "missed, with an error in a change of 13% (15% among films), against a bar of 10% and 69% for predicting no change", "least_change_taken_as_resolved": "17%"}}}, "atoms_in_the_cell": {"B": 3, "N": 37, "O": 23, "Si": 37}, "density_g_per_cm3": 2.828, "youngs_modulus_gpa": 186.38, "mean_coordination": 3.975, "mean_bond_length_angstrom": 1.691, "formation_energy_ev_per_atom": -1.672, "static_dielectric_constant": 7.411, "refractive_index": 1.849, "tauc_gap_ev": 4.77, "bulk_modulus_gpa": 141.845, "shear_modulus_gpa": 72.748, "electronic_dielectric_constant": 3.341, "hse06_gap_between_levels_at_gamma_ev": 3.728, "failures": [], "structure_from_the_learned_potential": {"cubic_cell_side_angstrom": 10.484, "positions_angstrom": {"B": [[0.445, 10.323, 2.171], [3.835, 5.058, 9.69], [7.836, 4.453, 9.552]], "N": [[6.668, 8.226, 2.497], [7.135, 9.312, 7.633], [7.275, 5.966, 4.077], [9.313, 7.747, 2.991], [6.425, 8.255, 10.172], [1.835, 0.004, 8.967], [3.309, 6.07, 6.152], [0.039, 8.68, 7.938], [2.141, 4.955, 3.727], [6.834, 0.028, 1.649], [6.764, 5.345, 9.919], [6.756, 2.926, 0.898], [8.966, 4.297, 10.473], [0.901, 8.808, 2.21], [2.74, 4.692, 8.821], [0.372, 0.488, 0.847], [6.767, 0.479, 9.453], [0.652, 2.523, 4.27], [9.428, 0.446, 8.797], [0.713, 6.338, 7.625], [1.523, 3.938, 6.421], [1.183, 4.25, 0.618], [4.33, 6.385, 10.057], [2.836, 7.929, 4.062], [7.49, 1.475, 6.866], [10.3, 0.017, 3.505], [0.586, 0.973, 6.544], [2.635, 0.192, 1.696], [3.133, 8.647, 6.879], [2.244, 7.939, 9.592], [8.939, 9.144, 0.652], [0.492, 8.269, 5.32], [5.719, 7.034, 7.832], [8.504, 7.007, 6.293], [10.315, 6.889, 10.422], [8.195, 2.249, 4.462], [2.222, 10.31, 4.476]], "O": [[5.547, 1.488, 5.061], [9.324, 3.327, 2.376], [0.0, 5.683, 2.117], [9.505, 4.683, 4.693], [7.627, 3.472, 8.637], [9.542, 3.259, 6.932], [4.67, 10.181, 3.069], [0.784, 2.812, 8.715], [5.593, 3.899, 4.293], [7.376, 4.433, 6.315], [5.888, 5.189, 1.924], [2.54, 2.138, 10.404], [4.429, 9.558, 8.946], [8.57, 1.493, 0.548], [3.679, 8.416, 1.478], [7.114, 10.155, 4.474], [2.492, 6.299, 1.482], [4.597, 6.214, 3.77], [5.692, 7.889, 5.65], [4.316, 2.283, 2.756], [4.839, 1.095, 0.556], [4.43, 4.017, 10.386], [3.272, 2.782, 5.019]], "Si": [[2.242, 8.871, 5.368], [4.128, 0.895, 1.976], [9.42, 0.216, 0.022], [7.968, 3.11, 7.088], [7.759, 7.323, 3.306], [7.835, 0.373, 8.096], [0.375, 10.406, 7.977], [5.894, 6.745, 9.521], [3.187, 7.311, 0.429], [2.098, 5.305, 7.267], [10.451, 8.774, 3.77], [5.813, 5.253, 3.515], [2.772, 9.153, 2.716], [10.254, 5.241, 0.515], [2.91, 9.193, 8.535], [1.863, 3.45, 9.748], [4.418, 7.373, 6.659], [1.92, 0.657, 0.158], [7.169, 1.221, 5.163], [10.056, 7.978, 1.318], [1.569, 5.141, 2.095], [6.039, 9.475, 9.015], [6.283, 9.837, 3.108], [10.216, 7.525, 6.681], [0.536, 2.696, 7.107], [0.849, 0.843, 4.727], [5.885, 4.339, 0.57], [4.679, 2.582, 4.307], [0.715, 7.445, 9.0], [6.477, 1.256, 0.481], [3.128, 6.274, 4.384], [8.258, 5.441, 5.406], [8.474, 3.034, 1.064], [7.243, 8.975, 0.998], [1.888, 3.596, 4.792], [6.93, 7.831, 6.805], [9.471, 3.124, 4.003]]}}, "structure_relaxed_by_dft": {"cubic_cell_side_angstrom": 10.476, "positions_angstrom": {"B": [[0.401, 10.317, 2.179], [3.83, 5.057, 9.689], [7.828, 4.438, 9.528]], "N": [[6.661, 8.216, 2.503], [7.141, 9.305, 7.624], [7.257, 5.951, 4.09], [9.296, 7.735, 3.004], [6.434, 8.24, 10.162], [1.839, 0.007, 8.966], [3.306, 6.064, 6.147], [0.049, 8.682, 7.93], [2.12, 4.959, 3.724], [6.831, 0.025, 1.652], [6.757, 5.33, 9.891], [6.764, 2.919, 0.882], [8.96, 4.288, 10.451], [0.889, 8.808, 2.222], [2.734, 4.691, 8.824], [0.378, 0.476, 0.854], [6.776, 0.468, 9.445], [0.635, 2.526, 4.259], [9.43, 0.451, 8.797], [0.709, 6.332, 7.615], [1.528, 3.927, 6.417], [1.174, 4.242, 0.633], [4.329, 6.38, 10.054], [2.834, 7.933, 4.06], [7.507, 1.46, 6.847], [10.275, 0.019, 3.519], [0.579, 0.976, 6.54], [2.661, 0.194, 1.685], [3.131, 8.646, 6.873], [2.241, 7.936, 9.576], [8.944, 9.127, 0.672], [0.496, 8.272, 5.324], [5.709, 7.05, 7.823], [8.498, 7.014, 6.275], [10.3, 6.882, 10.4], [8.156, 2.266, 4.431], [2.211, 10.312, 4.463]], "O": [[5.538, 1.483, 5.073], [9.327, 3.339, 2.36], [10.468, 5.722, 2.1], [9.498, 4.683, 4.685], [7.625, 3.438, 8.631], [9.538, 3.261, 6.918], [4.671, 10.183, 3.082], [0.779, 2.815, 8.721], [5.567, 3.907, 4.318], [7.373, 4.434, 6.327], [5.928, 5.174, 1.926], [2.538, 2.139, 10.408], [4.433, 9.546, 8.952], [8.563, 1.473, 0.56], [3.678, 8.416, 1.479], [7.111, 10.139, 4.477], [2.482, 6.308, 1.476], [4.576, 6.201, 3.73], [5.682, 7.888, 5.631], [4.355, 2.284, 2.747], [4.851, 1.104, 0.544], [4.421, 4.016, 10.396], [3.248, 2.761, 4.986]], "Si": [[2.241, 8.878, 5.362], [4.145, 0.895, 1.967], [9.422, 0.2, 0.026], [7.962, 3.1, 7.081], [7.744, 7.312, 3.322], [7.84, 0.371, 8.091], [0.381, 10.404, 7.977], [5.891, 6.736, 9.512], [3.188, 7.315, 0.422], [2.095, 5.296, 7.266], [10.43, 8.762, 3.777], [5.806, 5.246, 3.515], [2.753, 9.155, 2.708], [10.238, 5.236, 0.503], [2.913, 9.195, 8.528], [1.862, 3.449, 9.755], [4.412, 7.373, 6.648], [1.926, 0.654, 0.169], [7.163, 1.215, 5.153], [10.055, 7.942, 1.334], [1.56, 5.155, 2.092], [6.042, 9.458, 9.005], [6.278, 9.818, 3.105], [10.212, 7.524, 6.677], [0.536, 2.694, 7.112], [0.834, 0.849, 4.724], [5.886, 4.33, 0.568], [4.675, 2.576, 4.309], [0.712, 7.44, 8.991], [6.489, 1.247, 0.48], [3.122, 6.277, 4.378], [8.25, 5.438, 5.406], [8.48, 3.023, 1.05], [7.244, 8.964, 1.002], [1.872, 3.594, 4.782], [6.925, 7.836, 6.788], [9.452, 3.126, 3.992]]}}, "run_times": ["melt and quench on the learned potential PET-MAD-S 1.6 (with VASP's single points, to correct its pressure), 6 runs (100 to 103 atoms): 5,249 to 10,079 s each on 4 vCPUs (AMD EPYC).", "r²SCAN+rVV10 relaxation in VASP, 6 runs (100 to 103 atoms): 181 to 425 s each on 16 vCPUs (AMD EPYC, Intel Xeon).", "r²SCAN response to a field in VASP, 4 runs (100 atoms): 441 to 1,616 s each on 16 vCPUs (AMD EPYC, Intel Xeon).", "r²SCAN+rVV10 force constants in VASP, 4 runs (100 atoms): 411 to 1,844 s each on 16 vCPUs (AMD EPYC, Intel Xeon).", "r²SCAN+rVV10 elastic constants in VASP, 6 runs (100 to 103 atoms): 544 to 1,264 s each on 16 vCPUs (AMD EPYC, Intel Xeon).", "HSE06 levels in VASP, 4 runs (100 atoms): 94 to 115 s each on 16 vCPUs (AMD EPYC, Intel Xeon).", "r²SCAN optical spectrum in VASP, 4 runs (100 atoms): 463 to 654 s each on 16 vCPUs (AMD EPYC, Intel Xeon)."]}